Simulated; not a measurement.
{"material": "amorphous Ta₅₄Te₄₆ oxide", "family": "optical oxide films and glasses", "design": {"base": "Ta", "second": "Te", "second_percent": 46, "third": null, "third_percent": 0, "fourth": null, "fourth_percent": 0}, "nominal_atomic_percent": {"O": 69.42, "Ta": 16.51, "Te": 14.07}, "method": "One cell of this glass, which learned potentials quenched from the melt and DFT then relaxed. One cell's values scatter about the glass's. Springs kept the hot anions from pairing. So fast a quench leaves more disorder than a real glass has, and the composition may really crystallise or unmix. VASP then calculated the cells in r²SCAN+rVV10 at one k-point, without spin. A cell counts as relaxed if no force is over 0.15 eV/Å. A learned potential proposes how the ions follow a strain or a field, and directions in which it slides are pinned. That can leave one cell's modulus a fifth too high. The moduli are Voigt's averages, an upper bound. Neighbours are counted within 1.32 times the cation's usual distance to its three nearest anions, and their means are over the cations. The mean bond length averages each kind of bond's median. The formation energy is from the elements' crystals and molecules, whose runs had their own cutoff and k-meshes, with no correction. The electrons' responses are plain r²SCAN's. The spectrum is of independent electrons on a finer mesh, with the empty bands raised by HSE06's shift. Tauc's line is fitted where α is 30,000 to 200,000 per cm, and no gap is given where it ends well below the cells' lowest transitions. The index is at 633 nm, from ε∞ in a finite field, with that spectrum's dispersion.", "check_against_measurements": {"summary": "Against measurements on dense films and bulk glasses of oxides and oxynitrides, this method's mean error, and its root-mean-square error in a change, were: density 1% low and 5% (45 cases); Young's modulus 18% low and 21% (29 cases); index 1% high and 3% (34 cases); dielectric constant κ 3% low and 37% (76 cases); Tauc gap 13% low and 23% (31 cases, and 1 with no value). Over amorphous materials of all sorts, they were 1% high and 2% for 50 bond lengths, and 1% high and 13% for 53 coordination numbers. No formation energy or thermal conductivity was compared.", "properties": {"density": {"bar": "met", "least_change_taken_as_resolved": "12%"}, "Young's modulus": {"bar": "missed, with an error in a change of 21% (23% among films), against a bar of 11% and 64% for predicting no change", "least_change_taken_as_resolved": "26%"}, "refractive index": {"bar": "missed, with an error in a change of 4.1% among films, against a bar of 3.5% and 19% for predicting no change", "least_change_taken_as_resolved": "7%"}, "dielectric constant κ": {"bar": "missed, with an error in a change of 37% (45% among films), against a bar of 15% and 90% for predicting no change", "least_change_taken_as_resolved": "57%"}, "Tauc gap": {"bar": "missed, with an error in a change of 23%, against a bar of 9% and 39% for predicting no change", "least_change_taken_as_resolved": "26%"}, "mean bond length": {"bar": "missed, with an error in a change of 2.7% among films, against a bar of 2% and 22% for predicting no change", "least_change_taken_as_resolved": "4%"}, "mean coordination number": {"bar": "missed, with an error in a change of 13% (15% among films), against a bar of 10% and 69% for predicting no change", "least_change_taken_as_resolved": "17%"}}}, "atoms_in_the_cell": {"O": 68, "Ta": 16, "Te": 14}, "density_g_per_cm3": 5.951, "youngs_modulus_gpa": 57.464, "mean_coordination": 4.867, "mean_bond_length_angstrom": 1.953, "formation_energy_ev_per_atom": -2.205, "static_dielectric_constant": 15.131, "refractive_index": 2.028, "tauc_gap_ev": 4.179, "bulk_modulus_gpa": 40.945, "shear_modulus_gpa": 22.694, "electronic_dielectric_constant": 3.917, "hse06_gap_between_levels_at_gamma_ev": 4.235, "failures": [], "structure_from_the_learned_potential": {"cubic_cell_side_angstrom": 11.613, "positions_angstrom": {"O": [[0.74, 6.14, 0.404], [7.988, 5.743, 8.579], [4.476, 3.949, 3.174], [4.593, 7.436, 6.553], [4.027, 0.0, 7.331], [9.013, 2.023, 5.948], [3.007, 0.757, 1.415], [0.315, 9.82, 3.438], [9.364, 7.131, 1.726], [9.786, 4.822, 6.043], [2.014, 2.866, 2.989], [3.132, 8.662, 4.377], [10.646, 0.883, 7.661], [0.652, 2.585, 9.121], [4.996, 6.21, 9.034], [10.469, 6.082, 9.919], [6.95, 2.003, 11.176], [1.552, 0.934, 5.924], [6.45, 10.654, 2.725], [8.367, 6.392, 11.233], [10.462, 9.863, 6.87], [4.342, 3.127, 0.632], [5.973, 6.776, 0.129], [1.107, 11.295, 8.297], [0.947, 4.199, 6.796], [10.97, 0.122, 4.94], [3.52, 3.642, 9.785], [1.84, 0.689, 10.697], [3.604, 11.22, 4.893], [9.591, 3.408, 3.605], [9.151, 9.579, 4.438], [6.296, 4.337, 10.316], [5.812, 5.905, 4.502], [11.086, 7.679, 4.987], [10.489, 10.472, 1.632], [8.44, 7.013, 5.054], [4.663, 1.269, 3.378], [5.5, 1.814, 8.834], [1.516, 5.237, 9.585], [1.777, 9.944, 0.618], [6.761, 7.969, 2.952], [3.647, 10.477, 9.779], [6.862, 0.8, 4.992], [7.939, 8.75, 7.002], [10.135, 7.15, 7.495], [6.777, 8.073, 9.399], [6.457, 10.706, 10.225], [0.247, 4.681, 4.054], [7.191, 5.457, 2.171], [5.507, 9.785, 5.225], [1.307, 9.665, 5.88], [11.04, 8.27, 0.12], [1.107, 7.744, 2.521], [7.437, 9.068, 0.621], [1.325, 3.471, 0.261], [8.49, 2.877, 8.478], [9.035, 0.826, 9.861], [9.003, 0.715, 3.188], [7.021, 2.656, 2.707], [4.75, 10.235, 0.727], [1.828, 6.543, 5.208], [4.588, 0.874, 10.877], [7.165, 3.727, 4.939], [2.94, 2.254, 7.731], [10.554, 1.956, 0.227], [10.325, 4.626, 0.945], [3.249, 4.974, 7.181], [6.204, 10.502, 7.87]], "Ta": [[3.584, 2.383, 2.269], [8.17, 2.173, 4.215], [7.489, 7.207, 1.337], [0.315, 9.21, 1.474], [0.279, 11.151, 6.53], [9.604, 8.363, 6.089], [10.373, 6.435, 0.139], [6.689, 6.227, 10.09], [3.173, 11.172, 11.576], [2.039, 3.727, 8.398], [5.591, 11.413, 4.127], [6.28, 4.315, 3.358], [5.028, 11.568, 9.074], [1.203, 8.243, 4.361], [10.112, 10.85, 3.528], [5.135, 2.813, 10.521]], "Te": [[11.375, 3.103, 1.436], [2.164, 5.136, 11.349], [6.615, 7.592, 4.798], [3.741, 9.496, 5.985], [6.588, 10.755, 0.657], [9.975, 5.196, 4.253], [1.823, 4.677, 5.15], [9.808, 5.409, 8.159], [3.37, 1.305, 6.097], [0.277, 0.764, 9.654], [7.624, 9.59, 8.75], [4.984, 5.741, 7.211], [8.623, 2.535, 10.519], [8.764, 1.163, 7.623]]}}, "structure_relaxed_by_dft": {"cubic_cell_side_angstrom": 11.72, "positions_angstrom": {"O": [[0.563, 5.753, 0.762], [8.215, 5.728, 8.704], [4.564, 3.887, 3.324], [4.67, 7.52, 6.393], [3.868, 0.403, 7.636], [8.998, 1.908, 5.956], [3.064, 0.892, 1.314], [0.377, 9.837, 3.487], [9.353, 7.206, 1.76], [9.881, 4.744, 6.244], [2.107, 3.412, 2.096], [3.189, 8.736, 4.508], [10.775, 0.942, 7.671], [1.217, 2.363, 8.76], [5.398, 6.698, 8.882], [10.567, 6.079, 10.18], [7.072, 2.215, 11.304], [1.614, 1.045, 6.153], [6.461, 10.788, 2.69], [8.421, 6.321, 11.441], [10.608, 9.968, 6.927], [4.599, 3.144, 0.564], [6.063, 6.952, 11.705], [1.02, 11.266, 8.426], [0.937, 4.529, 6.918], [11.171, 0.069, 4.939], [3.686, 3.533, 9.641], [1.829, 0.63, 10.758], [3.697, 11.279, 5.073], [9.791, 3.115, 3.608], [9.349, 9.584, 4.515], [6.265, 4.505, 10.207], [6.063, 5.881, 4.62], [11.321, 7.801, 5.192], [10.646, 10.445, 1.676], [8.619, 7.068, 5.167], [4.554, 1.207, 3.316], [5.822, 1.762, 8.908], [1.315, 4.9, 9.898], [1.863, 10.056, 0.669], [6.87, 7.935, 3.026], [3.687, 10.573, 9.886], [6.768, 0.838, 4.995], [8.061, 8.887, 7.045], [10.25, 7.203, 7.653], [7.368, 8.22, 9.606], [6.525, 10.815, 10.295], [11.676, 4.811, 4.138], [7.018, 5.473, 2.032], [5.576, 9.806, 5.137], [1.36, 9.792, 5.938], [11.306, 8.098, 0.285], [1.223, 7.797, 2.587], [7.447, 9.177, 0.684], [0.331, 3.153, 11.66], [8.798, 2.984, 8.499], [9.142, 0.939, 9.982], [9.062, 0.554, 3.271], [6.992, 2.611, 2.841], [4.816, 10.434, 0.694], [1.934, 6.505, 5.091], [4.597, 0.938, 10.863], [7.736, 3.964, 4.757], [3.298, 3.16, 7.033], [9.693, 1.91, 0.738], [10.051, 4.58, 1.237], [3.062, 5.736, 7.899], [6.08, 10.441, 7.943]], "Ta": [[3.73, 2.527, 2.086], [8.221, 1.986, 4.222], [7.48, 7.299, 1.295], [0.426, 9.226, 1.523], [0.338, 11.251, 6.577], [9.788, 8.413, 6.221], [10.406, 6.356, 0.31], [6.894, 6.34, 10.101], [3.197, 11.311, 11.655], [2.198, 3.994, 8.441], [5.528, 11.518, 4.083], [6.367, 4.38, 3.36], [5.053, 11.663, 9.154], [1.281, 8.285, 4.444], [10.287, 10.834, 3.572], [5.318, 2.845, 10.436]], "Te": [[10.95, 2.97, 1.652], [1.713, 4.5, 0.024], [6.791, 7.623, 4.878], [3.9, 9.557, 6.051], [6.655, 10.886, 0.64], [9.646, 4.955, 4.442], [1.532, 4.683, 5.134], [10.032, 5.447, 8.339], [3.437, 1.462, 6.126], [0.384, 0.894, 9.593], [7.719, 9.801, 8.73], [4.813, 5.908, 7.307], [8.8, 2.622, 10.729], [8.895, 1.262, 7.766]]}}, "run_times": ["melt and quench on the learned potential PET-MAD-S 1.6 (with VASP's single points, to correct its pressure), 6 runs (98 to 102 atoms): 7,893 to 13,219 s each on 4 vCPUs (AMD EPYC).", "r²SCAN+rVV10 relaxation in VASP, 6 runs (98 to 102 atoms): 447 to 3,030 s each on 16 vCPUs (AMD EPYC, Intel Xeon).", "r²SCAN response to a field in VASP, 4 runs (98 atoms): 1,472 to 3,178 s each on 16 vCPUs (AMD EPYC, Intel Xeon).", "r²SCAN+rVV10 force constants in VASP, 4 runs (98 atoms): 429 to 868 s each on 16 vCPUs (AMD EPYC).", "r²SCAN+rVV10 elastic constants in VASP, 6 runs (98 to 102 atoms): 979 to 2,242 s each on 16 vCPUs (AMD EPYC).", "HSE06 levels in VASP, 4 runs (98 atoms): 263 to 427 s each on 16 vCPUs (AMD EPYC, Intel Xeon).", "r²SCAN optical spectrum in VASP, 4 runs (98 atoms): 361 to 1,068 s each on 16 vCPUs (AMD EPYC, Intel Xeon).", "r²SCAN response to a field in VASP (again, by damped steps, as the Born charges had missed their sum rule) (98 atoms): 4,569 s on 16 vCPUs (AMD EPYC)."]}